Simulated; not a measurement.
{"formula": "RhPt3Ga", "space_group": "Cmcm", "property": "Bader charges", "method": {"name": "r²SCAN, with Bader's analysis of the density", "program": "our DFT code", "known_error": "In our tests on over 100 crystals, our DFT code's and VASP's mean charges of an element differed by 0.01 e in the median, and by about 0.3 e at most, in perchlorates, where our DFT code's match a calculation with all the electrons."}, "notes": ["Sites are numbered by element in the order of the structure's list, and are given only where an element's atoms differ by 0.05 e or more.", "A Bader charge is not an oxidation state: in a salt it's usually smaller, and in an alloy it also counts how the atoms share the space.", "Our own script averages the atoms' charges, and gives any maximum of the density on a bond between two like atoms of a non-metal or metalloid to those atoms.", "Electrons between the atoms, as in an electride, count as an atom's unless the density has a maximum there.", "The values leave out spin–orbit coupling."], "values": {"mean_charges_e": {"Rh": 0.01, "Pt": -0.31, "Ga": 0.93}, "charges_of_unlike_sites_e": {"Pt1": -0.27, "Pt2": -0.42, "Pt3": -0.24}, "mean_basin_volumes_Å3": {"Rh": 14.2, "Pt": 16.4, "Ga": 10.3}}, "structure": {"cell": {"a": 3.924, "b": 19.391, "c": 3.868}, "sites": [["Rh", "4c", 0, 0.1519, 0.25], ["Pt", "4c", 0, 0.5555, 0.25], ["Pt", "4c", 0, 0.747, 0.25], ["Pt", "4c", 0, 0.9487, 0.25], ["Ga", "4c", 0, 0.3523, 0.25]], "relaxed_in": "r²SCAN", "starting_structure": "a calculated one from the Alexandria database"}, "ground_state": {"method": "r²SCAN", "program": "our DFT code", "energy_above_hull_meV_per_atom": 57, "magnetic_order": "none"}, "run_times": {"this_property": ["Our DFT code, r²SCAN single point with Bader charges (10 atoms, 640 k-points): 62 s on 4 vCPUs (Intel Xeon)."]}}